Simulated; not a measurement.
{"formula": "Cu2Ga2TeS3", "space_group": "C2", "property": "point defect", "of": {"defect": "Tm on Cu's site"}, "method": {"name": "HSE06 supercell at one k-point, with the atoms held where r²SCAN left them after a search in PBEsol, and corrected for its size, with the 4f electrons of Tm held in the core, as many as Tm³⁺ has", "program": "VASP 6.6.1, with our DFT code for the band gap and the permittivities, and pydefect 0.10.1 for the correction", "known_error": "This sort of defect wasn't checked systematically, but donors' levels deeper than 0.1 eV were 0.3 eV from measured ones on average, and anion vacancies' 0.5 eV; any level at which the 4f shell of Tm gains or loses an electron is missing, and so is any charge that needs one."}, "notes": ["Charges from +2 to 0 were calculated, in a supercell of 48 atoms whose images lie 10.3 Å apart. There, at one mean-value k-point, away from Γ, VASP relaxed eleven defect structures with PBEsol, and then, with r²SCAN, the best at each charge that the defect held. A relaxation stops, often at its first step in the second functional, once it is predicted to gain under 4 meV more in the first or 8 meV in the second, and that gain is counted. One that runs out of steps may have up to 50 meV left. The size correction (after Kumagai and Oba) uses a static permittivity of 10.7 to 11.6 by axis.", "Only the nearest neighbours are listed, so longer bonds may be left out.", "The remaining notes are on the crystal's structure and ground state.", "r²SCAN puts Cu's and Ag's filled d levels too high, so such a compound's gap is typically 0.6 to 1.1 eV too narrow, and can close."], "caution": "Some of these results are doubtful; see the notes after them.", "values": {"host_band_gap_eV": 1.77, "stable_charges": [2, 0], "further_charges_may_be_stable": true, "transition_levels": [{"charges": "+2/0", "above_valence_band_eV": 1.0, "below_conduction_band_eV": 0.77}]}, "structure": {"cell": {"a": 12.141, "b": 5.484, "c": 5.513, "beta": 116.31}, "sites": [["Cu", "4c", 0.1382, 0, 0.8629], ["Ga", "4c", 0.1301, 0.5417, 0.3961], ["Te", "2a", 0, 0.2593, 0], ["S", "2b", 0, 0.78, 0.5], ["S", "4c", 0.25, 0.2769, 0.746]], "relaxed_in": "r²SCAN", "starting_structure": "a calculated one from the Open Quantum Materials Database"}, "ground_state": {"method": "r²SCAN", "program": "our DFT code", "energy_above_hull_meV_per_atom": 42, "magnetic_order": "none"}, "notes_on_the_results": {"notes": ["VASP then ran HSE06 on three of the defect's structures and on the perfect cell, with the atoms held. Those are the states that were stable in r²SCAN or might become so, and the hybrid hasn't tested any other charge. The valence-band top is the perfect cell's highest level, moved by r²SCAN's step from its k-point to the true top, and the gap of 1.8 eV is HSE06's by our DFT code. These values leave out spin–orbit coupling, which narrows the ground state's gap by 0.02 eV.", "As the Fermi level rises through the gap, the defect's charge goes from +2 to 0. (+2/0) lies 1.00 eV above the valence-band top and 0.77 eV below the conduction-band bottom. It takes more than one electron at once, but there the charge +1 lies 0.06 eV higher, so near that a negative U isn't shown. No negative state was found to be stable in the gap.", "Counting from the valence-band top, the study from r²SCAN's energies, in the same gap, has (+2/+1) at 1.04 eV; (+1/0) at 1.05 eV.", "At a charge of +2, it has 3 S at 2.57 Å, 1 Te at 3.00 Å and 1 Cu at 3.11 Å, where Cu had 3 S at 2.31 Å and 1 Te at 2.56 Å, and lies 0.6 Å off the site. At a charge of 0, it has 3 S at 2.56 to 2.64 Å, 1 Ga at 2.76 Å and 1 Te at 3.06 Å, where Cu had 3 S at 2.31 Å and 1 Te at 2.56 Å, and lies 0.6 Å off the site.", "The 4f electrons of Tm are held in the core, so any band edge, level or trapping that they would bring is left out. No run was made at a negative charge, since the search stops where PBEsol shows no level of the defect's own for more electrons, so such a state isn't ruled out."]}, "run_times": {"this_property": ["Our DFT code, r²SCAN single point (8 atoms, 60 k-points): 8 s on 4 vCPUs (AMD EPYC).", "Our DFT code, HSE06 single point with band energies (8 atoms, 5×5×5 k-mesh, bands at 3 k-points): 2.5 min on 16 vCPUs (AMD EPYC).", "Our DFT code, r²SCAN single point with band energies (8 atoms, 128 k-points, bands at 4 k-points): 13 s on 4 vCPUs (AMD EPYC).", "Our DFT code, r²SCAN DFPT Γ-point phonons, permittivity and Born charges with their ground state (8 atoms, 128 k-points, 432-point k-mesh for the density and further k-points of its own for the field's response): 2.4 min on 16 vCPUs (AMD EPYC).", "pydefect, finite-size charge corrections, 16 runs: 2 to 3 s each on 4 vCPUs (AMD EPYC), summing to 36 s.", "Its runs, timed or not, include those on the perfect crystal, and the semilocal search for the defect's structures."]}}